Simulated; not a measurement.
{"formula": "CaTa2O6", "space_group": "Pm-3", "property": "band gap under pressure", "method": {"name": "r²SCAN, from cells of slightly less and more volume with the shape and atoms relaxed, at 0 K", "program": "dft", "known_error": "In our tests of r²SCAN on nine mostly stiff crystals without moments, the gap's dE/d ln V was on average 1.0 eV from the measured one and its dE/dP 7 meV per GPa, though a soft crystal's error per GPa can be many times that."}, "notes": ["The slopes leave out spin–orbit coupling, which can change them.", "The remaining notes are on the crystal's structure and ground state.", "A real form can lie above another if it is made at high pressure or temperature. DFT can also misrank two forms, as r²SCAN puts rutile above anatase, and hcp Co above bcc.", "The gap in r²SCAN is typically 20 to 30% too narrow, by our tests.", "With spin–orbit coupling a gap in r²SCAN is usually too narrow, so it needn't be nearer the real one than the gap without."], "caution": "Some of these results are doubtful; see the notes after them.", "values": {"gap_slope_with_pressure_meV_per_GPa": 21.2, "gap_slope_with_log_volume_eV": -3.62, "least_direct_gap_slope_with_log_volume_eV": -3.62, "hydrostatic_bulk_modulus_GPa": 171}, "structure": {"cell": {"a": 7.781}, "sites": [["Ca", "1a", 0, 0, 0], ["Ca", "3c", 0, 0.5, 0.5], ["Ta", "8i", 0.2508, 0.2508, 0.2508], ["O", "12j", 0, 0.2227, 0.2747], ["O", "12k", 0.5, 0.2896, 0.2173]], "relaxed_in": "r²SCAN", "starting_structure": "a calculated one from the Materials Project"}, "ground_state": {"method": "r²SCAN", "program": "dft", "energy_above_hull_meV_per_atom": 87, "band_gap_eV": 3.0, "band_gap_with_spin_orbit_eV": 2.86, "magnetic_order": "none"}, "notes_on_the_results": {"notes": ["With 2% less and more volume (steps of 0.02 in ln V), and the shape and atoms relaxed, the pressure changes by +3.49 and −3.35 GPa, which is a bulk modulus of 171 GPa.", "The r²SCAN gap changes by +71 meV when squeezed and by −74 meV when stretched, so dE/d ln V is −3.62 eV and dE/dP is 21.2 meV per GPa.", "The gap stays direct, so the least direct gap has nearly the same slope.", "Its elastic constants didn't settle whether the structure is mechanically stable, and these results are for it with its symmetry kept.", "The remaining notes are on the crystal's structure and ground state.", "The crystal lies 87 meV per atom above another structure of this formula, a measured one (COD 9012587) in space group Pnma.", "The ground state's band edges weren't searched for again with spin–orbit coupling, so its gap with that may be too wide."]}, "run_times": {"this_property": ["r²SCAN relaxation in a fixed cell, 3 runs (36 atoms, 5×5×5 k-mesh): from 26 s (3 steps) to 90 s (4 steps) on 16 vCPUs (Intel Xeon), summing to 3.3 min.", "r²SCAN single point with band energies, 3 runs (36 atoms, 3×3×3 k-mesh, bands at 18 k-points): 12 to 16 s each on 16 vCPUs (Intel Xeon), summing to 43 s.", "Together these used 65 vCPU-minutes."]}}